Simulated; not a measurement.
{"formula": "ZrIrPtCu", "space_group": "Pmmm", "property": "Bader charges", "method": {"name": "r²SCAN, with Bader's analysis of the density", "program": "our DFT code", "known_error": "In our tests on over 100 crystals, our DFT code's and VASP's mean charges of an element differed by 0.01 e in the median, and by about 0.3 e at most, in perchlorates, where our DFT code's match a calculation with all the electrons."}, "notes": ["A Bader charge is not an oxidation state: in a salt it's usually smaller, and in an alloy it also counts how the atoms share the space.", "Our own script averages the atoms' charges, and gives any maximum of the density on a bond between two like atoms of a non-metal or metalloid to those atoms.", "Electrons between the atoms, as in an electride, count as an atom's unless the density has a maximum there.", "The values leave out spin–orbit coupling."], "values": {"mean_charges_e": {"Zr": 1.84, "Ir": -0.94, "Pt": -0.98, "Cu": 0.09}, "mean_basin_volumes_Å3": {"Zr": 11.5, "Ir": 19.1, "Pt": 19.1, "Cu": 11.6}}, "structure": {"cell": {"a": 3.737, "b": 3.974, "c": 4.122}, "sites": [["Zr", "1a", 0, 0, 0], ["Ir", "1f", 0.5, 0.5, 0], ["Pt", "1d", 0.5, 0, 0.5], ["Cu", "1g", 0, 0.5, 0.5]], "relaxed_in": "r²SCAN", "starting_structure": "a calculated one from the Alexandria database"}, "ground_state": {"method": "r²SCAN", "program": "our DFT code", "energy_above_hull_meV_per_atom": 27, "magnetic_order": "none"}, "run_times": {"this_property": ["Our DFT code, r²SCAN single point with Bader charges (4 atoms, 3,432 k-points): 39 s on 4 vCPUs (AMD EPYC)."]}}